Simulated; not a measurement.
{"formula": "Cr23C6", "space_group": "P1", "property": "relaxed structure and ground state", "method": {"name": "r²SCAN0", "program": "dft", "in_general": "The crystal is relaxed with density functional theory in a plane-wave PAW code, using r²SCAN0, a hybrid of r²SCAN with a quarter of exact exchange, with spin. DFT starts from a learned potential's guess (PET-MAD or PET-OMat) where that lies near the starting structure, and from the starting structure too where the guess goes far. A few collinear magnetic orders are tried wherever a moment survives, and the relaxation keeps the starting symmetry unless such an order lowers it. All this is at 0 K, for perfectly ordered crystals, without zero-point energy, spin–orbit coupling, a Hubbard U or long-range dispersion forces. Here r²SCAN relaxes each crystal first and searches its magnetic orders. r²SCAN0 then relaxes it again on a coarser k-mesh, and its energy is corrected to the usual mesh by the change that r²SCAN shows between the two. In HSE06, where we tested it, that leaves an error of about 2 meV per atom in an insulator, and up to 20 in a metal. Where both functionals give a crystal no moments and a gap of over 0.15 eV, and r²SCAN shows that the coarser mesh displaces its structure, that is corrected in the same way."}, "caution": "Some of these results are doubtful; see the notes after them.", "values": {"volume_Å3_per_atom": 12.36, "density_g_per_cm3": 5.87, "formation_energy_eV_per_atom": 0.205, "band_gap_eV": 0.53, "least_direct_gap_eV": 0.57, "magnetic_order": "ferrimagnetic", "net_spin_moment_μB_per_formula_unit": 4.0, "largest_atomic_spin_moment_μB": 3.8}, "structure": {"cell": {"a": 7.955, "b": 7.962, "c": 7.969, "alpha": 119.81, "beta": 90.36, "gamma": 119.68}, "sites": [["Cr", "1a", 0, 0, 0], ["Cr", "1a", 0.0002, 0.0009, 0.6547], ["Cr", "1a", 0.005, 0.3198, 0.314], ["Cr", "1a", 0.0065, 0.3203, 0.6592], ["Cr", "1a", 0.0066, 0.6664, 0.3248], ["Cr", "1a", 0.1488, 0.4318, 0.0462], ["Cr", "1a", 0.2529, 0.1616, 0.4081], ["Cr", "1a", 0.3242, 0.9812, 0.9827], ["Cr", "1a", 0.342, 0.6503, 0.6567], ["Cr", "1a", 0.3462, 0.0033, 0.6595], ["Cr", "1a", 0.3846, 0.4263, 0.8176], ["Cr", "1a", 0.3867, 0.8882, 0.2702], ["Cr", "1a", 0.3919, 0.4338, 0.2656], ["Cr", "1a", 0.6197, 0.4207, 0.0389], ["Cr", "1a", 0.6198, 0.8924, 0.0462], ["Cr", "1a", 0.6255, 0.8969, 0.5023], ["Cr", "1a", 0.6531, 0.3145, 0.3105], ["Cr", "1a", 0.6602, 0.3131, 0.6523], ["Cr", "1a", 0.6721, 0.6668, 0.6599], ["Cr", "1a", 0.7556, 0.1569, 0.9042], ["Cr", "1a", 0.8506, 0.8822, 0.2662], ["Cr", "1a", 0.9905, 0.6357, 0.6435], ["Cr", "1a", 0.9999, 0.6526, 0.9965], ["C", "1a", 0.2669, 0.6518, 0.3775], ["C", "1a", 0.2741, 0.2026, 0.9176], ["C", "1a", 0.2803, 0.6569, 0.9335], ["C", "1a", 0.7246, 0.1136, 0.3905], ["C", "1a", 0.7248, 0.6571, 0.38], ["C", "1a", 0.7404, 0.6703, 0.9405]], "relaxed_in": "r²SCAN0", "starting_structure": "a measured one from the Crystallography Open Database", "before_relaxation": {"space_group": "Fm-3m", "cell": {"a": 10.65}, "sites": [["Cr", "4a", 0, 0, 0], ["Cr", "8c", 0.25, 0.25, 0.25], ["Cr", "32f", 0.3809, 0.3809, 0.3809], ["Cr", "48h", 0, 0.1699, 0.1699], ["C", "24e", 0.2765, 0, 0]]}}, "measured": ["Measured at an unlisted temperature, in space group Fm-3m: a = 10.650 Å (Bowman et al., Acta Crystallographica B 28, 3102, 1972; COD 2107332). The relaxed volume is 18.7% larger. The relaxed crystal is less symmetric than the measured one: its cell's shape differs by strains of up to 0.5%, and its atoms are displaced by up to 0.15 Å."], "notes_on_the_results": {"notes": ["Relaxed Cr₂₃C₆: space group P1, 29 atoms in the primitive cell, 12.36 Å³ per atom, 5.87 g/cm³", "The crystal began in space group Fm-3m with 29 atoms in the primitive cell, and lost some of that symmetry.", "Neighbours: Cr1, Cr2, Cr3, Cr4, Cr5, Cr8, Cr9, Cr10, Cr17, Cr18, Cr19 and Cr23 have 2 C at 2.16 to 2.34 Å and 12 Cr at 2.50 to 3.20 Å. Cr6, Cr11, Cr12, Cr13 and Cr21 have 3 C at 2.11 to 2.33 Å and 10 Cr at 2.56 to 2.93 Å. Cr7 has 16 Cr at 2.62 to 3.15 Å. Cr14, Cr15 and Cr16 have 3 C at 2.14 to 2.34 Å and 10 Cr at 2.57 to 2.92 Å. Cr20 has 16 Cr (4 at 2.56 to 2.65 and 12 at 3.04 to 3.20 Å). Cr22 has 12 Cr at 2.64 to 2.84 Å and 1 C at 2.95 Å [4 more C at 3.07 to 3.14 Å]. C1, C2, C3, C5 and C6 have 8 Cr at 2.11 to 2.34 Å [CCr₈ square antiprism]. C4 has 9 Cr (8 at 2.14 to 2.33 and 1 at 2.95 Å).", "Formation energy: 0.205 eV per atom, from antiferromagnetic bcc Cr (space group Im-3m) and graphite (space group P6_3/mmc).", "Magnetism: undecided, since most of the net moment is that of Cr spins, alone or in chains or layers, on which the other spins' couplings largely cancel, and no order was obtained that differs only in that these alternate. The results here are for the one that ends lowest, which is ferrimagnetic, with a net moment of 4.00 μB per formula unit (μ₀M = 0.130 T). That doubt is from r²SCAN's search. Spins are opposed in all of the Cr2–Cr4 pairs at 2.50 Å and in all of the Cr1–Cr3 pairs at 2.51 Å. The moments within atomic spheres, whose radii are about 0.4 of each atom's shortest bond and so grow with it, are Cr22 3.80, Cr20 3.58, Cr7 −3.64, Cr6 −2.84, Cr21 2.82, Cr11 2.79, Cr16 −2.87, Cr15 −3.00, Cr13 2.94, Cr12 2.90, Cr14 −2.99, Cr8 −3.10, Cr17 3.11, Cr23 2.97, Cr5 −2.93, Cr4 −3.01, Cr2 3.00, Cr9 3.12, Cr19 −3.10, Cr3 −2.98, Cr1 2.97, Cr10 2.97, Cr18 −2.94, C2 −0.21, C4 0.17, C5 −0.04 μB. This order is the lowest that a search in r²SCAN found from 94 collinear starts. r²SCAN kept no state with parallel spins, so r²SCAN0 wasn't started from one, and no energy between orders is given.", "The d or f electrons can settle in several states. Started with a U on them, they end 20 meV per atom lower than from the usual start, before r²SCAN0 moves any atom, and that state is given. The U itself isn't in the result.", "r²SCAN0 began from r²SCAN's result, and ran on a coarser k-mesh. r²SCAN makes this crystal a metal, unlike r²SCAN0, so it can't correct the energy for that mesh, which may leave it off by a few meV per atom.", "r²SCAN had relaxed the crystal to 10.61 Å³ per atom.", "The first relaxation, in r²SCAN, ended with no gap, so r²SCAN0 was also started from the starting structure. That start ended within 4 meV per atom of the first, which is too near to rank them on these k-meshes. The first one's result is given.", "Band gap (r²SCAN0): 0.53 eV, from the top of the valence bands at a point near k = (0.5, −0.5, 0.33) in the minority spin to the bottom of the conduction bands at a point near k = (0.44, 0.02, 0.02) in the other. The least direct gap within one spin is 0.57 eV, at a point near k = (0.49, 0, 0.01). Here k is in the reciprocal axes of the conventional cell. On this structure r²SCAN has no gap."]}, "run_times": {"this_calculation": ["The learned potential PET-OMat, first guess at the structure, which DFT may not use (29 atoms): 7 s on 4 vCPUs (Intel Xeon).", "r²SCAN single point, 5 runs (29 atoms, spin-polarised): from 33 s (3×3×3 k-mesh) to 87 s (5×5×5 k-mesh, light settings) on 4 vCPUs, summing to 5.0 min.", "r²SCAN single point, 115 runs (spin-polarised, light settings): from 14 s (29 atoms, 5×5×5 k-mesh) to 20 min (58 atoms, 64 k-points) on 16 vCPUs, summing to 7.0 h.", "r²SCAN single point, 35 runs (29 atoms, 5×5×5 k-mesh, spin-polarised, light settings): 3.1 to 10 min each on 32 vCPUs, summing to 3.3 h.", "r²SCAN relaxation, 3 runs (29 atoms, 5×5×5 k-mesh, spin-polarised): from 21 s (5 steps) to 9.0 min (12 steps) on 16 vCPUs (AMD EPYC), summing to 9.8 min.", "r²SCAN single point, 6 runs (29 atoms, light settings): from 12 s (5×5×5 k-mesh) to 41 s (5×5×5 k-mesh, spin-polarised) on 4 vCPUs, summing to 2.3 min.", "r²SCAN single point, 29 runs (29 atoms, spin-polarised): from 9 s (5×5×5 k-mesh, light settings) to 5.7 min (7×7×7 k-mesh) on 16 vCPUs, summing to 37 min.", "r²SCAN single point, with its SCF unconverged, 24 runs (spin-polarised, light settings): from 5.0 min to 20 min (both of those: 29 atoms, 5×5×5 k-mesh) on 16 vCPUs, summing to 3.9 h.", "r²SCAN relaxation (29 atoms, 5×5×5 k-mesh, spin-polarised, 15 steps): 54 min on 16 vCPUs (AMD EPYC).", "r²SCAN0 single point, 6 runs (29 atoms, spin-polarised): from 30 min to 71 min (both of those: 3×3×3 k-mesh) on 32 vCPUs, summing to 4.9 h.", "r²SCAN0 relaxation, 3 runs (29 atoms, 3×3×3 k-mesh, spin-polarised): from 17 min (2 steps) to 2.1 h (13 steps) on 32 vCPUs, summing to 4.1 h.", "r²SCAN single point with band energies, 4 runs (29 atoms, 7×7×7 k-mesh, spin-polarised): from 2.4 min (bands at 15 k-points) to 8.4 min (bands at 211 k-points) on 16 vCPUs, summing to 22 min.", "r²SCAN0 single point with band energies, 5 runs (29 atoms, 48 k-points, spin-polarised): from 49 min to 78 min (both of those: bands at 15 k-points) on 32 vCPUs (AMD EPYC), summing to 5.1 h.", "Together these used 763 vCPU-hours."]}}